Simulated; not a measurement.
{"material": "amorphous Si₅₃Al₄₇ oxide", "nominal_atomic_percent": {"Al": 17.0, "O": 63.83, "Si": 19.17}, "how_its_cells_were_made": "The learned potential PET-MAD-S 1.6 cooled 6 melts of about 100 atoms (starting temperature 3700 to 4500 K) at 81 to 99 K/ps, with its pressure corrected to DFT's, to 45% of their starting temperature, and then to 300 K in a few ps. VASP, in r²SCAN+rVV10 without spin, then relaxed each glass's atoms and volume at 0 K. Springs kept the hot anions from pairing. So fast a quench leaves more disorder than a real glass has, and the composition may really crystallise or unmix.", "cell": "Number 1 of 6. One cell's values scatter about the glass's.", "atoms_in_the_cell": {"Al": 16, "O": 62, "Si": 19}, "structure": {"method": "A learned potential's quench, last relaxed in r²SCAN+rVV10 by our DFT code.", "cubic_cell_side_angstrom": 10.754, "positions_angstrom": {"Al": [[1.73, 3.29, 9.17], [5.52, 9.05, 1.66], [2.49, 1.52, 3.93], [8.59, 9.68, 2.2], [6.65, 4.45, 7.2], [5.19, 6.09, 5.49], [9.96, 3.74, 10.63], [9.89, 3.21, 4.04], [7.71, 4.23, 2.11], [2.13, 6.2, 7.9], [2.66, 6.79, 4.87], [5.02, 1.1, 5.9], [3.78, 3.76, 5.51], [10.31, 1.01, 8.35], [7.95, 5.93, 9.83], [10.46, 5.96, 9.05]], "O": [[0.07, 3.22, 2.55], [5.86, 7.2, 1.78], [4.62, 1.19, 9.97], [10.74, 4.28, 5.49], [4.68, 5.54, 0.06], [9.91, 6.04, 7.37], [4.16, 9.22, 2.62], [6.1, 6.97, 4.36], [5.34, 4.35, 6.04], [6.47, 0.01, 8.54], [0.12, 6.55, 2.52], [0.25, 2.5, 7.59], [6.73, 1.21, 5.64], [2.5, 2.24, 2.33], [2.39, 3.71, 6.63], [1.21, 4.94, 8.74], [7.08, 1.34, 10.67], [2.15, 7.95, 3.75], [2.66, 9.19, 7.27], [1.5, 6.32, 6.17], [0.96, 3.1, 0.08], [6.06, 4.5, 8.85], [3.98, 7.49, 5.85], [5.96, 4.52, 2.31], [4.61, 1.93, 7.4], [7.63, 8.78, 7.23], [9.29, 7.19, 9.67], [9.66, 1.76, 9.92], [3.62, 5.34, 4.65], [7.86, 3.26, 6.93], [10.0, 6.83, 4.89], [8.8, 9.86, 9.29], [9.26, 1.95, 5.07], [6.53, 6.31, 6.83], [0.44, 10.27, 8.2], [10.73, 9.04, 0.05], [10.69, 5.44, 0.21], [3.96, 2.13, 4.82], [8.3, 6.8, 2.92], [5.75, 9.81, 0.19], [1.77, 9.65, 1.75], [2.34, 9.38, 9.89], [6.81, 7.1, 9.26], [8.64, 3.12, 0.96], [9.74, 8.93, 3.25], [2.0, 4.83, 1.74], [6.93, 9.14, 2.87], [7.39, 5.45, 0.66], [8.29, 8.67, 0.81], [4.65, 10.17, 5.86], [2.42, 10.59, 4.07], [8.73, 0.69, 7.33], [2.29, 1.66, 8.83], [1.85, 7.24, 0.64], [1.16, 2.17, 4.91], [8.91, 0.53, 1.62], [1.13, 7.53, 8.55], [8.52, 4.13, 3.58], [3.79, 5.95, 8.3], [5.15, 8.44, 7.83], [9.09, 4.66, 9.37], [3.63, 3.58, 9.35]], "Si": [[2.64, 9.35, 3.1], [1.57, 9.16, 8.46], [9.26, 8.67, 10.32], [9.78, 7.34, 3.38], [4.13, 8.92, 6.68], [1.53, 8.83, 0.42], [1.45, 3.27, 1.73], [7.86, 10.17, 8.01], [8.08, 1.88, 6.13], [5.82, 5.64, 1.18], [6.88, 7.5, 3.14], [4.58, 4.96, 9.3], [5.98, 0.35, 10.05], [3.86, 1.96, 8.8], [10.64, 5.88, 5.99], [1.01, 6.03, 1.29], [0.96, 3.05, 6.22], [6.55, 7.65, 7.79], [8.59, 1.54, 0.43]]}}, "density": {"method": "The volume that VASP's r²SCAN+rVV10 gave after the learned potential's quench.", "known_error": "It was 4% from the measured density (root mean square) in 45 oxide glasses and dense films.", "g_per_cm3": 2.61}, "thermal_conductivity": {"method": "Calculated by the harmonic theory of Allen and Feldman, in r²SCAN+rVV10 without spin, by our plane-wave PAW DFT code. That relaxed the cell's atoms again at its volume, to 0.003 eV/Å, and found its force constants by perturbation theory, at 500 eV and Γ. They were interpolated to 4×4×4 wavevectors, with the long-ranged forces of the Born charges. A mode's diffusivity sums its couplings to the others by the heat flux, and we gave that sum's delta function a Gaussian's standard deviation of 1.5 meV, which is four spacings of the lower half of the modes. The modes have Bose–Einstein statistics, and the structure is frozen at every temperature. Anharmonicity, the long free paths of sound waves, any electrons' heat and a film's interfaces are left out.", "known_error": "It usually reads low, and it failed its check on films. For about 55 bulk oxide glasses at room temperature, it gave a median 0.8 of the measured value, and 0.65 to 1.1 for eight in ten. About a quarter of those were measured as diffusivities, which we multiplied by our own heat capacities. For 19 oxide and nitride films the median was 0.8 too, but that range was 0.5 to 1.6, and it predicted the changes between one laboratory's films no better than assuming none. In–Zn and In–Ga–Zn oxides read 0.45 to 0.75, and no oxide of Hf or Zr could be checked. Other temperatures are nearly unchecked, and the cold values can be much lower still, as Si₃N₄'s was at 100 K.", "at_300_k_w_per_m_k": 1.03, "along_x_y_and_z_at_300_k_w_per_m_k": [1.01, 1.1, 0.965], "by_temperature_w_per_m_k": {"100 K": 0.468, "150 K": 0.68, "200 K": 0.832, "250 K": 0.944, "300 K": 1.03, "400 K": 1.14, "500 K": 1.2, "600 K": 1.25}}, "dielectric_response": {"method": "Perturbation theory in r²SCAN+rVV10 by our DFT code, on a shifted 2×2×2 mesh, with the ions' part from the harmonic modes at Γ. One soft mode can dominate that part in a cell.", "known_error": "These weren't themselves checked against measurements. In 356 oxide cells both constants were a median 2% above those of a method in VASP, whose static constant erred by about 25% against measured oxides. That one was 1.6 to 1.8 times too high for five of nine films with much La or Zr, and only 0.4 to 0.6 of the four highest measured constants, those of Nb₂O₅, SrTa₂O₆, LaLuO₃ and a bismuth borate.", "electronic_dielectric_constant": 2.42, "static_dielectric_constant": 6.1, "mean_born_charges_e": {"Al": 2.75, "O": -1.67, "Si": 3.15}}, "run_times": ["r²SCAN+rVV10 relaxation, perturbation theory with a field and Allen–Feldman sums in our DFT code (97 atoms): 393 s on 16 vCPUs (AMD EPYC)."]}